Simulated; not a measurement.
{"formula": "Rb3AcBi2S6", "space_group": "C2/m", "property": "orbital make-up of the electronic states", "method": {"name": "r²SCAN+rVV10, with Löwdin's projections of the states", "program": "our DFT code", "known_error": "In our tests on 61 crystals, our DFT code and VASP agreed within 0.05 eV on a centre and 1 point on a share nine times in ten, but another choice of orbitals often changes a share by 10 to 60% of itself, and typically moves a centre by 0.1 eV, or by 0.3 for an early metal's d and 0.7 for a metal's p."}, "notes": ["Our DFT code projects the states on free atoms' orbitals, made orthogonal by Löwdin's method, and our own script averages over energy, so counts and shares are approximate.", "A shell's centre is the mean energy of the middle 80% of its filled states, over all its element's atoms, and its marks are the means around their 10% and 90% points. Its count includes its share of the bonds, so a formally empty shell has one too.", "Energies are from the valence-band top, and states are counted down to −12 eV, or −17 for Rb 4p, Bi 6s, Bi 6p, Ac 6d and S 3p. A shell may have gaps between its marks, so its centre is a mean and needn't be a level. Weight in a distant band can pull a mark far out, and the centre too.", "The shares of the highest filled and the lowest empty state are means over any states that are degenerate with them. Those within 0.3 eV can differ, since a flatter band nearby can outweigh that state.", "The rest of the states lies in shells that aren't named, such as most elements' outer s, or in no orbital, as between the atoms. Most metals' empty p shells aren't projected on, so their neighbours' counts and shares take in part of that weight.", "The d shell of Ac is wide enough to take in part of the neighbours' states, so its weight in the filled states can be too high.", "The f shell of Ac is empty in the free atom, so its count is mixed in from other states, and its weight in the filled states depends much on the projection.", "These states are calculated without spin–orbit coupling, which would split Bi 6p and Rb 4p.", "The remaining notes are on the crystal's structure and ground state.", "Without spin–orbit coupling, the gap in r²SCAN+rVV10 of a compound of Pb, Bi or Po can be far wider than the real one, as it is in PbTe and Bi₂Te₃.", "With spin–orbit coupling a gap in r²SCAN+rVV10 is usually too narrow, so it needn't be nearer the real one than the gap without."], "values": {"filled_shells": {"Rb 4p": {"electrons_per_atom": 6.0, "centre_eV": -10.2, "lower_mark_eV": -10.6, "upper_mark_eV": -10.0}, "Bi 6s": {"electrons_per_atom": 2.0, "centre_eV": -9.32, "lower_mark_eV": -12.4, "upper_mark_eV": -2.2}, "Bi 6p": {"electrons_per_atom": 2.1, "centre_eV": null, "lower_mark_eV": null, "upper_mark_eV": -2.0}, "Ac 6d": {"electrons_per_atom": 1.8, "centre_eV": null, "lower_mark_eV": null, "upper_mark_eV": -0.5}, "Ac 5f": {"electrons_per_atom": 0.5, "centre_eV": -2.92, "lower_mark_eV": -10.9, "upper_mark_eV": -0.3}, "S 3p": {"electrons_per_atom": 4.9, "centre_eV": -1.4, "lower_mark_eV": -3.3, "upper_mark_eV": -0.4}}, "shares_within_0.3_eV_of_the_valence_band_top_percent": {"S 3p": 79, "Bi 6s": 12, "Ac 6d": 4, "Ac 5f": 2, "the rest": 3}, "shares_within_0.3_eV_of_the_conduction_band_bottom_percent": {"Bi 6p": 56, "S 3p": 21, "Ac 5f": 2, "Ac 6d": 1, "the rest": 20}, "shares_of_the_highest_filled_state_percent": {"S 3p": 81, "Bi 6s": 14, "Ac 5f": 2, "the rest": 3}, "shares_of_the_lowest_empty_state_percent": {"Bi 6p": 52, "S 3p": 21, "Ac 5f": 2, "the rest": 25}}, "structure": {"cell": {"a": 7.329, "b": 12.695, "c": 8.039, "beta": 107.72}, "sites": [["Rb", "2a", 0, 0, 0], ["Rb", "4g", 0, 0.3343, 0], ["Bi", "4h", 0, 0.1667, 0.5], ["Ac", "2d", 0, 0.5, 0.5], ["S", "4i", 0.2223, 0, 0.7043], ["S", "8j", 0.2412, 0.327, 0.7045]], "relaxed_in": "r²SCAN+rVV10", "starting_structure": "a calculated one from the Alexandria database"}, "ground_state": {"method": "r²SCAN+rVV10", "program": "our DFT code", "energy_above_hull_meV_per_atom": 0, "magnetic_order": "none"}, "notes_on_the_results": {"notes": ["Part of Bi 6p lies far down, among the s bands, which pull its lower mark down to −10.8 eV, and can pull its centre too, which comes out at −3.53 eV, so neither is given as a value.", "Part of Ac 6d lies far down, among the s bands, which pull its lower mark down to −11.8 eV, and can pull its centre too, which comes out at −3.72 eV, so neither is given as a value.", "The highest energy at which Rb 4p holds most of the states is −9.85 eV, with no empty range between that and the next filled states."]}, "run_times": {"this_property": ["Our DFT code, r²SCAN+rVV10 single point with density of states (12 atoms, 4×4×4 k-mesh, 648-point k-mesh for the density of states): 54 s on 16 vCPUs (Intel Xeon)."]}}